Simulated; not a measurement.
{"formula": "DyVO4", "space_group": "I4_1/amd", "property": "a U for most anions' p and metals' d shells, and the gap", "method": {"name": "ACBN0, starting from the crystal as relaxed in r²SCAN", "program": "Octopus 16.4; Quantum ESPRESSO 7.5", "run_in": "PBEsol+U by ACBN0", "as_run": ["Octopus calculated a U, less its J, for each shell below, from its own orbitals and occupations by ACBN0, self-consistently in PBEsol, without spin or spin–orbit coupling and with no atom moved."], "by_quantity": ["band gap: PBEsol with ACBN0's U's"], "in_general": "ACBN0 gives most anions' p shells and most metals' filled or filling d shells a U, from their Hartree–Fock energy, self-consistently in PBEsol without spin–orbit coupling. Its orbitals aren't orthogonalised, which can change gaps by 1 eV. A magnet starts from its ground state's order, and its orbitals' states aren't searched. On 67 crystals, four magnetic, our tests missed measured gaps by 0.5 eV on average, and by up to 2.4. Octopus calculates the U's and the bands, and Quantum ESPRESSO checks the gap with the same U's. Our own scripts read the gaps from them.", "caveats": ["Our PAW files hold the 4f electrons of Dy in the core, as those of a trivalent ion, so its 4f moments and levels are left out unless a method treats that shell by name."]}, "notes": ["Octopus calculated a U, less its J, for each shell below, from its own orbitals and occupations by ACBN0, self-consistently in PBEsol, without spin or spin–orbit coupling and with no atom moved.", "Hubbard U: V 3d 0.62 and O 2p 8.01 eV. No other shell gets one. A state counts towards a U by its share on that shell, so the U is smaller, often by half, where the shell's band mixes with another.", "The band edges were sought on the k-mesh, and at the ground state's own edges and nearest valleys.", "The 4f electrons of Dy are held in the core, so their levels are left out of the gap.", "The pseudopotential of Dy was made with PBE."], "structure": {"origin_choice": 2, "cell": {"a": 7.121, "c": 6.269}, "sites": [["Dy", "4a", 0, 0.75, 0.125], ["V", "4b", 0, 0.25, 0.375], ["O", "16h", 0, 0.066, 0.2007]], "relaxed_in": "r²SCAN", "starting_structure": "a measured one from the Crystallography Open Database"}, "values": {"band_gap_by_ACBN0_in_eV": 3.89, "mean_U_of_the_most_electronegative_anion's_p_shell_by_ACBN0_in_eV": 8.0}, "notes_on_the_results": {"notes": ["Band gap: those U's give 3.89 eV (Quantum ESPRESSO, which checks it, gives 3.93 eV). It is direct. In plain PBEsol, on the same structure, the gap is 2.94 eV."]}, "run_times": {"this_calculation": ["Octopus, PBEsol ACBN0 self-consistent DFT+U ground state with a second run without U (12 atoms, 4×4×4 k-mesh, 36×36×36 real-space grid): 26 min on 16 vCPUs (AMD EPYC)."]}}